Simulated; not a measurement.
{"formula": "C9H6BrClO", "space_group": "P2_1/c", "property": "spin–orbit splittings at the band edges", "method": {"name": "r²SCAN with spin–orbit coupling", "program": "dft", "known_error": "In our tests on 11 semiconductors with no atom heavier than tellurium, r²SCAN's split-off energies were typically 5% under the measured ones (in Carrier and Wei, arXiv:cond-mat/0403409), while its gaps are usually too narrow, and its spin splittings have had only one test against measurement (Sakano et al., arXiv:1205.3005)."}, "notes": ["The bands, and so the gap, were made self-consistent with spin–orbit coupling, with no atom moved.", "The crystal has an inversion, which with time reversal keeps every level twofold, so no band's spins are split.", "Coordinates of k are in the reciprocal axes of the conventional cell.", "The remaining notes are on the crystal's structure and ground state.", "In a crystal of molecules, the gap in r²SCAN+rVV10 was typically 35 to 45% narrower than by G₀W₀ in our tests."], "structure": {"cell": {"a": 7.551, "b": 8.101, "c": 15.291, "beta": 116.66}, "sites": [["C", "4e", 0.1775, 0.1589, 0.2838], ["C", "4e", 0.1858, 0.1425, 0.4552], ["C", "4e", 0.2115, 0.0779, 0.3779], ["C", "4e", 0.2178, 0.0389, 0.5333], ["C", "4e", 0.271, 0.5863, 0.8798], ["C", "4e", 0.2722, 0.6265, 0.0344], ["C", "4e", 0.2846, 0.0469, 0.2429], ["C", "4e", 0.2981, 0.621, 0.7928], ["C", "4e", 0.3002, 0.6909, 0.9576], ["H", "4e", 0.02, 0.1666, 0.2336], ["H", "4e", 0.1423, 0.23, 0.9548], ["H", "4e", 0.1983, 0.0869, 0.5947], ["H", "4e", 0.2926, 0.7041, 0.096], ["H", "4e", 0.3465, 0.6822, 0.4581], ["H", "4e", 0.4357, 0.0903, 0.2646], ["O", "4e", 0.3295, 0.7524, 0.7641], ["Br", "4e", 0.2677, 0.1102, 0.7995], ["Cl", "4e", 0.1696, 0.0341, 0.1131]], "relaxed_in": "r²SCAN+rVV10", "starting_structure": "a measured one from the Crystallography Open Database"}, "values": {"r²SCAN_gap_without_the_coupling_eV": 2.94, "r²SCAN_gap_with_the_coupling_eV": 2.93, "valence_top_at": "zone-boundary point k = (0.5, 0, 0)", "conduction_bottom_at": "Γ", "valence_spin_splitting_meV": 0, "valence_spin_splitting_coefficient_α_eV_Å": 0, "conduction_spin_splitting_meV": 0, "conduction_spin_splitting_coefficient_α_eV_Å": 0}, "ground_state": {"method": "r²SCAN+rVV10", "program": "dft", "energy_above_hull_meV_per_atom": 219, "magnetic_order": "none"}, "notes_on_the_results": {"notes": ["Without the coupling, neither edge is a threefold level that lies clear of the other bands, so no split-off energy is given.", "The remaining notes are on the crystal's structure and ground state.", "Its volume ends 7% smaller than in the measured structure from which it began. The calculation leaves out thermal and zero-point expansion."]}, "run_times": {"this_property": ["r²SCAN single point, 2 runs (72 atoms): 13 s (12 k-points) and 33 s (48 k-points) on 16 vCPUs (Intel Xeon).", "r²SCAN single point with band energies, 3 runs (72 atoms, 12 k-points): from 26 s (bands at 28 k-points) to 80 s (bands at 80 k-points) on 16 vCPUs (Intel Xeon), summing to 2.2 min.", "r²SCAN+SOC single point with band energies (72 atoms, 12 k-points, with a search for the band edges over many further k-points): 35 s on 16 vCPUs (Intel Xeon).", "Together these used 57 vCPU-minutes."]}}